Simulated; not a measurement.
{"formula": "Mg30NiVO32", "space_group": "P4/mmm", "property": "magnetic ground state among collinear orders", "method": {"name": "r²SCAN+U (U = 2.4 eV on Ni and 1 eV on V)", "program": "dft", "known_error": "On oxides and halides with a U in our tests, it told rightly whether a magnet has a net moment or is an antiferromagnet in 158 of 184, missed measured ordered moments by 0.3 μB on average, and gave an order to 10 of 11 that really have none. Its competing phases and elements may have used any of our builds. Put on one zero, their energies agreed within 0.13 meV per atom in nine of ten, but about one magnetic run in fifty ended in another state."}, "notes": ["The moments are spins alone, and a site's is that within a sphere whose radius is about 0.4 of its atom's shortest bond.", "A label such as O2 counts that element's sites, in the structure's order.", "In our tests on oxides, the gap in r²SCAN with a U missed measured ones by 0.5 eV on average, and was about as often too wide as too narrow."], "caution": "Some of these results are doubtful; see the notes after them.", "values": {"magnetic_order": "ferromagnetic", "kind_of_order_is_decided_in_this_method": false, "net_moment_μB_per_formula_unit": 5.0, "magnetisation_T": 0.098, "site_moments_μB": {"Ni": 1.69, "V": 2.23, "O2": 0.06, "O6": 0.04}, "list_of_orders": [{"order": "spins opposed in none of the Ni–V pairs at 4.21 Å and all of the Ni–Ni pairs at 8.42 Å", "energy_meV_per_magnetic_atom": 0.0}, {"order": "spins opposed in none of the Ni–V pairs at 4.21 Å and half of the Ni–Ni pairs at 8.42 Å", "energy_meV_per_magnetic_atom": 0.0}, {"order": "parallel spins", "energy_meV_per_magnetic_atom": 0}, {"order": "Ni opposed to V (spins opposed in all of the Ni–V pairs at 4.21 Å and none of the Ni–Ni pairs at 8.42 Å)", "energy_meV_per_magnetic_atom": 13.2}]}, "structure": {"cell": {"a": 8.417, "c": 8.418}, "sites": [["Mg", "1a", 0, 0, 0], ["Mg", "1b", 0, 0, 0.5], ["Mg", "2e", 0, 0.5, 0.5], ["Mg", "2f", 0, 0.5, 0], ["Mg", "4j", 0.2506, 0.2506, 0], ["Mg", "4k", 0.2497, 0.2497, 0.5], ["Mg", "8s", 0.2501, 0, 0.2499], ["Mg", "8t", 0.2501, 0.5, 0.2491], ["Ni", "1c", 0.5, 0.5, 0], ["V", "1d", 0.5, 0.5, 0.5], ["O", "2g", 0, 0, 0.2498], ["O", "2h", 0.5, 0.5, 0.2465], ["O", "4i", 0, 0.5, 0.2493], ["O", "4l", 0.25, 0, 0], ["O", "4m", 0.2496, 0, 0.5], ["O", "4n", 0.2485, 0.5, 0], ["O", "4o", 0.2455, 0.5, 0.5], ["O", "8r", 0.2504, 0.2504, 0.25]], "relaxed_in": "r²SCAN+U (U = 2.4 eV on Ni and 1 eV on V)", "starting_structure": "a calculated one from the Materials Project"}, "ground_state": {"method": "r²SCAN+U", "program": "dft", "energy_above_hull_meV_per_atom": 16}, "notes_on_the_results": {"notes": ["By their coarse meshes of k-points, the list's energies can be several meV off.", "The lowest calculated mixture of competing phases rests on the fitted energy of Ni, with which that metal's compounds are usually off by 0.1 eV for each of its atoms, and seldom by over 0.3. Alloys and other metal-rich compounds of Ni are left out in r²SCAN+U, and one of them might lower the mixture.", "The magnetic order is undecided, since the lowest states are too close to rank with confidence. One of them has opposed spins and no net moment, and the values are for another. The pairs that O bridges at over 140° are Ni–O–V at 4.21 Å (180°).", "This is the lowest state found from ten collinear starts. The list's distances and energies, per Ni or V atom, are from rougher runs with fewer k-points, on the structure relaxed from parallel spins. With the full k-points, and relaxed only where that promised a gain, the best other state lies within 0.1 meV per Ni or V atom of it. The list leaves out further states, from +6.2 up."]}}